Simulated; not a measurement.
{"formula": "Pb6(Te2O6)(TeO3)2Br4", "space_group": "C2/m", "property": "effective masses", "method": {"name": "r²SCAN without spin–orbit coupling or phonons, as the bare bands' conductivity masses, averaged over each edge's carriers at 300 K", "program": "The DFT code and BoltzTraP2 26.3.1"}, "notes": ["A carrier's mass is the harmonic mean over directions.", "The distance to the next band is the least at one k-point, among the states within 0.1 eV of the edge.", "Spin–orbit coupling on its heavy atoms can change the masses markedly.", "Coordinates of k are in the reciprocal axes of the conventional cell.", "The remaining notes are on the crystal's structure and ground state.", "The gap in r²SCAN is typically 20 to 30% too narrow, by our tests.", "With spin–orbit coupling a gap in r²SCAN is usually too narrow, so it needn't be nearer the real one than the gap without."], "caution": "Some of these results are doubtful; see the notes after them.", "values": {"electron_mass_mₑ": 0.63, "electron_masses_by_direction_mₑ": {"along b": 0.38, "at 10° from the normal to the bc plane": 0.6, "at 10° from c": 2.3}, "electron_density_of_states_mass_mₑ": 0.75, "effective_density_of_conduction_states_at_300_K_per_cm3": 1.6e+19, "conduction_bottom_at": "zone-boundary point k = (0, 0, 0.5)", "distance_to_the_next_conduction_band_eV": 0.3, "hole_mass_mₑ": 3.2, "hole_masses_by_direction_mₑ": {"at 7° from the normal to the bc plane": 2.1, "along b": 3.7, "at 7° from c": 4.8}, "hole_density_of_states_mass_mₑ": 5.7, "effective_density_of_valence_states_at_300_K_per_cm3": 3.4e+20, "valence_top_at": "near k = (0.06, 0, 0.27)", "distance_to_the_next_valence_band_eV": 0.0}, "structure": {"cell": {"a": 17.074, "b": 5.701, "c": 11.133, "beta": 105.06}, "sites": [["Pb", "4i", 0.0253, 0, 0.2002], ["Pb", "4i", 0.2572, 0, 0.208], ["Pb", "4i", 0.3349, 0, 0.6112], ["Te", "4i", 0.1307, 0, 0.5823], ["Te", "4i", 0.3996, 0, 0.9484], ["Br", "4i", 0.182, 0, 0.8989], ["Br", "4i", 0.461, 0, 0.3074], ["O", "4g", 0, 0.287, 0], ["O", "4i", 0.1158, 0, 0.4102], ["O", "8j", 0.1313, 0.2688, 0.184], ["O", "8j", 0.2105, 0.2375, 0.6131]], "relaxed_in": "r²SCAN", "starting_structure": "a measured one from the Crystallography Open Database"}, "ground_state": {"method": "r²SCAN", "program": "dft", "energy_above_hull_meV_per_atom": 0, "magnetic_order": "none"}, "notes_on_the_results": {"on_the_method": {"known_error": "We have no test on bands as narrow as its holes', whose masses depend strongly on the functional, and whose real carriers often hop as small polarons."}}, "run_times": {"this_property": ["r²SCAN single point with band energies, 5 runs (26 atoms, 25 k-points): from 15 s (bands at 36 k-points) to 96 s (bands at 320 k-points) on 16 vCPUs (AMD EPYC), summing to 3.9 min.", "r²SCAN single point with band energies (26 atoms, 25 k-points, bands at 1 k-point): 17 s on 4 vCPUs (AMD EPYC).", "BoltzTraP2, band interpolation and Boltzmann transport (26 atoms, 8 bands, 521 irreducible k-points): 5 s on 4 vCPUs (Intel Xeon).", "Together these used 63 vCPU-minutes."]}}